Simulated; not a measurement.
{"formula": "Na2TiSnF8", "space_group": "Cmmm", "property": "orbital make-up of the electronic states", "method": {"name": "r²SCAN, with Löwdin's projections of the states", "program": "our DFT code", "known_error": "In our tests on 61 crystals, our DFT code and VASP agreed within 0.05 eV on a centre and 1 point on a share nine times in ten, but another choice of orbitals often changes a share by 10 to 60% of itself, and typically moves a centre by 0.1 eV, or by 0.3 for an early metal's d and 0.7 for a metal's p."}, "notes": ["Our DFT code projects the states on free atoms' orbitals, made orthogonal by Löwdin's method, and our own script averages over energy, so counts and shares are approximate.", "A shell's centre is the mean energy of the middle 80% of its filled states, over all its element's atoms, and its marks are the means around their 10% and 90% points. Its count includes its share of the bonds, so a formally empty shell has one too.", "What a shell has below the lowest energy that is counted, as in the 2s bands of N, O and F, is left out, so its count can be short.", "Energies are from the valence-band top, and states are counted down to −12 eV, or −17 for Sn 5s. A shell may have gaps between its marks, so its centre is a mean and needn't be a level. Weight in a distant band can pull a mark far out, and the centre too.", "The shares of the highest filled and the lowest empty state are means over any states that are degenerate with them. Those within 0.3 eV can differ, since a flatter band nearby can outweigh that state.", "The rest of the states lies in shells that aren't named, such as most elements' outer s, or in no orbital, as between the atoms. Most metals' empty p shells aren't projected on, so their neighbours' counts and shares take in part of that weight.", "These states are calculated without spin–orbit coupling, which would split Sn 5p.", "The remaining notes are on the crystal's structure and ground state.", "The gap of a halide in r²SCAN is typically 25 to 35% too narrow, by our tests."], "values": {"filled_shells": {"Ti 3d": {"electrons_per_atom": 1.7, "centre_eV": -6.07, "lower_mark_eV": -6.6, "upper_mark_eV": -4.6}, "Sn 5s": {"electrons_per_atom": 1.8, "centre_eV": -3.54, "lower_mark_eV": -7.3, "upper_mark_eV": -0.2}, "Sn 5p": {"electrons_per_atom": 0.6, "centre_eV": -4.77, "lower_mark_eV": -6.3, "upper_mark_eV": -3.3}, "F 2p": {"electrons_per_atom": 5.6, "centre_eV": -4.54, "lower_mark_eV": -6.2, "upper_mark_eV": -3.1}}, "shares_within_0.3_eV_of_the_valence_band_top_percent": {"F 2p": 50, "Sn 5s": 44, "Ti 3d": 2, "the rest": 3}, "shares_within_0.3_eV_of_the_conduction_band_bottom_percent": {"Ti 3d": 82, "F 2p": 15, "Sn 5p": 1, "the rest": 3}, "shares_of_the_highest_filled_state_percent": {"F 2p": 53, "Sn 5s": 45, "the rest": 2}, "shares_of_the_lowest_empty_state_percent": {"Ti 3d": 85, "F 2p": 10, "Sn 5p": 4, "the rest": 1}}, "structure": {"cell": {"a": 7.06, "b": 7.085, "c": 7.107}, "sites": [["Na", "4k", 0, 0, 0.2465], ["Ti", "2b", 0.5, 0, 0], ["Sn", "2c", 0.5, 0, 0.5], ["F", "4g", 0.2356, 0, 0], ["F", "4h", 0.1904, 0, 0.5], ["F", "8n", 0, 0.3174, 0.1931]], "relaxed_in": "r²SCAN", "starting_structure": "a calculated one from the Alexandria database"}, "ground_state": {"method": "r²SCAN", "program": "our DFT code", "energy_above_hull_meV_per_atom": 91, "magnetic_order": "none"}, "run_times": {"this_property": ["Our DFT code, r²SCAN single point with density of states (12 atoms, 100 k-points, 968-point k-mesh for the density of states): 7 s on 16 vCPUs (AMD EPYC)."]}}